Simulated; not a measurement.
{"formula": "Zr2CrSi2", "space_group": "P4/mbm", "property": "relaxed structure and formation energy", "method": {"name": "r²SCAN", "program": "dft", "known_error": "On magnetic metals in our tests, it missed measured formation enthalpies by 0.08 eV per atom and volumes by 2% on average. Its competing phases and elements may have used any of our builds. Put on one zero, their energies agreed within 0.13 meV per atom in nine of ten, but about one magnetic run in fifty ended in another state."}, "notes": ["A learned potential took the relaxation's first steps, and DFT finished it. No distortion of lower symmetry was looked for, except any that an order of spins or orbitals brings, so the crystal may be unstable against one.", "The hull is built from a list of measured and predicted phases of these elements, in the same method. Most of those were relaxed by a learned potential and then loosely by DFT, which in a few left the potential's cell as it was.", "In our tests the cohesive energies of 22 transition metals missed by 0.4 eV per atom on average, and a compound carries its elements' errors in proportion.", "The states at the Fermi level are averaged over about 0.1 eV.", "The formation energy is relative to ω-Zr (lower in r²SCAN than its usual form), antiferromagnetic bcc Cr and diamond Si.", "Our list of phases has no other structure of this formula, so none was compared.", "r²SCAN puts the magnetic metals Cr, Fe and Co too low in energy beside many of their compounds, so one that has been made can seem unstable, most of all where that element is among its competing phases. In our tests, the formation energies of CoSb, Co₂P, Zr₂Co, HfCo₂, FeGe, FeSi and Cr₃Si lay about 0.1 to 0.2 eV per atom above measured ones, but those of Pt's alloys with Cr or Fe (CrPt₃, FePt, FePt₃ and Fe₃Pt) lay about as far below.", "r²SCAN can give a metal moments that are too large, or that the real one lacks, and can choose the wrong order."], "caution": "Some of these results are doubtful; see the notes after them.", "structure": {"cell": {"a": 6.568, "c": 3.971}, "sites": [["Zr", "4g", 0.1732, 0.6732, 0], ["Cr", "2b", 0, 0, 0.5], ["Si", "4h", 0.3694, 0.8694, 0.5]], "relaxed_in": "r²SCAN", "before_relaxation": {"source": "a calculated one from the Alexandria database", "space_group": "P4/mbm", "cell": {"a": 6.549, "c": 3.875}, "sites": [["Zr", "4g", 0.1743, 0.6743, 0], ["Cr", "2b", 0, 0, 0.5], ["Si", "4h", 0.3689, 0.8689, 0.5]]}}, "values": {"formation_energy_eV_per_atom": -0.692, "energy_above_hull_meV_per_atom": 95, "cohesive_energy_eV_per_atom": 5.53, "band_gap_eV": 0.0, "states_at_fermi_level_per_eV_per_atom": 0.71, "unenhanced_sommerfeld_coefficient_mJ_per_K2_per_mol_of_atoms": 1.68, "density_g_per_cm3": 5.63, "volume_Å3_per_atom": 17.13, "magnetic_order": "antiferromagnetic", "kind_of_order_is_decided_in_this_method": true, "net_moment_μB_per_formula_unit": 0.0, "dimensions_of_bonding": 3, "is_polar": false, "nearest_neighbours_Å": {"Si–Si": 2.43, "Cr–Si": 2.57, "Zr–Si": 2.7}, "neighbours": {"Zr": "6 Si (2 at 2.70 and 4 at 2.83 Å), 4 Cr at 3.14 Å and 5 Zr (1 at 3.22 and 4 at 3.44 Å)", "Cr": "4 Si at 2.57 Å and 8 Zr at 3.14 Å [cuboctahedron]", "Si": "1 Si at 2.43 Å, 2 Cr at 2.57 Å and 6 Zr (2 at 2.70 and 4 at 2.83 Å)"}, "shortest_distances_of_other_pairs_Å": {"Cr–Cr": 3.97}, "lowest_mixture_of_other_formulas": [{"formula": "ZrCrSi", "space_group": "P4/nmm", "share_of_atoms": 0.6, "formation_energy_eV_per_atom": -0.658, "structure_is_by_analogy": true}, {"formula": "ZrSi", "space_group": "Cmcm", "share_of_atoms": 0.4, "formation_energy_eV_per_atom": -0.98, "structure_is_from": "the Materials Project"}], "energy_above_that_mixture_meV_per_atom": 95}, "notes_on_the_results": {"notes": ["In its magnetic order, a distortion strains the crystal by up to 0.3%, which is averaged out in the structure that is given."]}, "run_times": {"relaxation_and_ground_state": ["The learned potential PET-OMat, first guess at the structure, which DFT may not use (10 atoms): 8 s on 4 vCPUs (Intel Xeon).", "r²SCAN single point, 9 runs (10 atoms): from 11 s (250 k-points, light settings) to 46 s (504 k-points, spin-polarised) on 4 vCPUs (Intel Xeon), summing to 3.5 min.", "r²SCAN single point, 9 runs (20 atoms, spin-polarised): from 13 s (150 k-points, light settings) to 41 s (256 k-points) on 16 vCPUs (Intel Xeon), summing to 3.7 min.", "r²SCAN relaxation, 3 runs (spin-polarised): from 16 s (10 atoms, 216 k-points, 7 steps) to 32 s (20 atoms, 5×5×5 k-mesh, 6 steps) on 16 vCPUs (Intel Xeon), summing to 74 s.", "r²SCAN single point with band energies (20 atoms, 256 k-points, bands at 147 k-points, spin-polarised): 89 s on 16 vCPUs (Intel Xeon).", "Together these used 2.0 vCPU-hours."]}}